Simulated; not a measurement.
{"formula": "V6Cr5Al", "space_group": "Immm", "property": "relaxed structure and formation energy", "method": {"name": "r²SCAN", "program": "dft", "known_error": "On magnetic metals in our tests, it missed measured formation enthalpies by 0.08 eV per atom and volumes by 2% on average. Its competing phases and elements may have used any of our builds. Put on one zero, their energies agreed within 0.13 meV per atom in nine of ten, but about one magnetic run in fifty ended in another state."}, "notes": ["A learned potential took the relaxation's first steps, and DFT finished it. No distortion of lower symmetry was looked for, except any that an order of spins or orbitals brings, so the crystal may be unstable against one.", "The hull is built from a list of measured and predicted phases of these elements, in the same method. Most of those were relaxed by a learned potential and then loosely by DFT, which in a few left the potential's cell as it was.", "In our tests the cohesive energies of 22 transition metals missed by 0.4 eV per atom on average, and a compound carries its elements' errors in proportion.", "The states at the Fermi level are averaged over about 0.1 eV.", "A label such as V1 counts that element's sites, in the structure's order.", "The formation energy is relative to bcc V, antiferromagnetic bcc Cr and fcc Al.", "Our list of phases has no other structure of this formula, so none was compared.", "r²SCAN puts the magnetic metals Cr, Fe and Co too low in energy beside many of their compounds, so one that has been made can seem unstable, most of all where that element is among its competing phases. In our tests, the formation energies of CoSb, Co₂P, Zr₂Co, HfCo₂, FeGe, FeSi and Cr₃Si lay about 0.1 to 0.2 eV per atom above measured ones, but those of Pt's alloys with Cr or Fe (CrPt₃, FePt, FePt₃ and Fe₃Pt) lay about as far below.", "r²SCAN can give a metal moments that are too large, or that the real one lacks, and can choose the wrong order."], "structure": {"cell": {"a": 4.162, "b": 5.941, "c": 12.542}, "sites": [["V", "4g", 0, 0.2339, 0], ["V", "8l", 0, 0.2557, 0.3294], ["Cr", "2b", 0, 0.5, 0.5], ["Cr", "4i", 0, 0, 0.1686], ["Cr", "4j", 0.5, 0, 0.3395], ["Al", "2c", 0.5, 0.5, 0]], "relaxed_in": "r²SCAN", "before_relaxation": {"source": "a calculated one from the Alexandria database", "space_group": "Immm", "cell": {"a": 4.139, "b": 5.891, "c": 12.479}, "sites": [["V", "4g", 0, 0.2354, 0], ["V", "8l", 0, 0.2556, 0.3294], ["Cr", "2b", 0, 0.5, 0.5], ["Cr", "4i", 0, 0, 0.1689], ["Cr", "4j", 0.5, 0, 0.3395], ["Al", "2c", 0.5, 0.5, 0]]}}, "values": {"formation_energy_eV_per_atom": -0.026, "energy_above_hull_meV_per_atom": 66, "cohesive_energy_eV_per_atom": 4.11, "band_gap_eV": 0.0, "states_at_fermi_level_per_eV_per_atom": 0.9, "unenhanced_sommerfeld_coefficient_mJ_per_K2_per_mol_of_atoms": 2.13, "density_g_per_cm3": 6.35, "volume_Å3_per_atom": 12.92, "magnetic_order": "ferrimagnetic", "kind_of_order_is_decided_in_this_method": true, "net_moment_μB_per_formula_unit": 1.08, "dimensions_of_bonding": 3, "is_polar": false, "nearest_neighbours_Å": {"V–Cr": 2.5, "V–Al": 2.61}, "neighbours": {"V1": "6 Cr (2 at 2.50, 2 at 2.53 and 2 at 2.56 Å), 2 Al at 2.61 Å and 6 V (1 at 2.78, 4 at 2.99 and 1 at 3.16 Å)", "V2": "7 Cr at 2.53 to 2.59 Å, 1 Al at 2.62 Å and 6 V at 2.88 to 3.04 Å", "Cr1": "8 V (4 at 2.50 and 4 at 2.59 Å), 4 Cr at 2.97 Å and 2 Al at 2.97 Å", "Cr2": "8 V (4 at 2.53 and 4 at 2.54 Å) and 6 Cr (4 at 2.97 and 2 at 2.99 Å)", "Cr3": "8 V (2 at 2.56, 2 at 2.57 and 4 at 2.58 Å), 2 Al at 2.90 Å and 4 Cr (2 at 2.97 and 2 at 2.99 Å)", "Al": "8 V (4 at 2.61 and 4 at 2.62 Å) and 6 Cr (4 at 2.90 and 2 at 2.97 Å)"}, "lowest_mixture_of_other_formulas": [{"formula": "Cr", "share_of_atoms": 0.417}, {"formula": "V3Al", "space_group": "Fm-3m", "share_of_atoms": 0.333, "formation_energy_eV_per_atom": -0.278, "structure_is_from": "our own calculations"}, {"formula": "V", "share_of_atoms": 0.25}], "energy_above_that_mixture_meV_per_atom": 66}, "notes_on_the_results": {"notes": ["The relaxed crystal is itself among the listed phases, one from Alexandria."]}, "run_times": {"relaxation_and_ground_state": ["The learned potential PET-OMat, first guess at the structure, which DFT may not use (12 atoms): 14 s on 4 vCPUs (Intel Xeon).", "r²SCAN single point, 2 runs (12 atoms, spin-polarised): 35 s (64 k-points) and 69 s (200 k-points, light settings) on 4 vCPUs.", "r²SCAN relaxation (12 atoms, 243 k-points, spin-polarised, 7 steps): 5 s on one H100 GPU.", "r²SCAN single point, 47 runs (12 atoms, light settings): from 9 s (192 k-points) to 84 s (192 k-points, spin-polarised) on 4 vCPUs (Intel Xeon), summing to 33 min.", "r²SCAN single point, 34 runs (spin-polarised): from 10 s to 34 s (both of those: 12 atoms, 192 k-points, light settings) on 16 vCPUs, summing to 13 min.", "r²SCAN single point (12 atoms, 560 k-points, spin-polarised): 63 s on 4 vCPUs (Intel Xeon 6975P-C).", "r²SCAN relaxation, 3 runs (spin-polarised): from 12 s (12 atoms, 192 k-points, 7 steps) to 69 s (24 atoms, 150 k-points, 9 steps) on 16 vCPUs, summing to 2.3 min.", "r²SCAN single point with band energies (12 atoms, 560 k-points, bands at 249 k-points, spin-polarised): 21 s on 16 vCPUs (AMD EPYC).", "Together these used 6.5 vCPU-hours and 5 s of an H100."]}}